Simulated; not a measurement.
{"formula": "ScTi3Zn4", "space_group": "P4/mmm", "property": "Bader charges", "method": {"name": "r²SCAN, with Bader's analysis of the density", "program": "our DFT code", "known_error": "In our tests on over 100 crystals, our DFT code's and VASP's mean charges of an element differed by 0.01 e in the median, and by about 0.3 e at most, in perchlorates, where our DFT code's match a calculation with all the electrons."}, "notes": ["Sites are numbered by element in the order of the structure's list, and are given only where an element's atoms differ by 0.05 e or more.", "A Bader charge is not an oxidation state: in a salt it's usually smaller, and in an alloy it also counts how the atoms share the space.", "Our own script averages the atoms' charges, and gives any maximum of the density on a bond between two like atoms of a non-metal or metalloid to those atoms.", "Electrons between the atoms, as in an electride, count as an atom's unless the density has a maximum there.", "The remaining notes are on the crystal's structure and ground state.", "r²SCAN can give a metal moments that are too large, or that the real one lacks, and can choose the wrong order."], "caution": "The crystal's structure or ground state is in some doubt; see the notes after the results.", "structure": {"cell": {"a": 4.528, "c": 6.316}, "sites": [["Sc", "1a", 0, 0, 0], ["Ti", "1b", 0, 0, 0.5], ["Ti", "1c", 0.5, 0.5, 0], ["Ti", "1d", 0.5, 0.5, 0.5], ["Zn", "4i", 0, 0.5, 0.2602]], "relaxed_in": "r²SCAN", "starting_structure": "a calculated one from the Alexandria database"}, "values": {"mean_charges_e": {"Sc": 1.42, "Ti": 1.05, "Zn": -1.14}, "charges_of_unlike_sites_e": {"Ti1": 1.04, "Ti2": 1.01, "Ti3": 1.1}, "mean_basin_volumes_Å3": {"Sc": 11.4, "Ti": 12.8, "Zn": 19.9}}, "ground_state": {"method": "r²SCAN", "program": "our DFT code", "energy_above_hull_meV_per_atom": 37, "magnetic_order": "antiferromagnetic"}, "notes_on_the_results": {"notes": ["The remaining notes are on the crystal's structure and ground state.", "In its magnetic order, a distortion strains the crystal by up to 1.6%, which is averaged out in the structure that is given."]}, "run_times": {"this_property": ["Our DFT code, r²SCAN single point with Bader charges (16 atoms, 360 k-points, spin-polarised): 38 s on 16 vCPUs (AMD EPYC)."]}}